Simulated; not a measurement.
{"formula": "Rb2Sm2ZrSe6", "space_group": "C2/m", "property": "relaxed structure and formation energy", "method": {"name": "r²SCAN+rVV10", "program": "our DFT code"}, "notes": ["A learned potential took the relaxation's first steps, and DFT finished it. No distortion of lower symmetry was looked for, except any that an order of spins or orbitals brings, so the crystal may be unstable against one.", "The hull is built from a list of measured and predicted phases of these elements, in the same method. Most of those were relaxed by a learned potential and then loosely by DFT, which in a few left the potential's cell as it was.", "A label such as Se1 counts that element's sites, in the structure's order.", "Our list of phases has no other structure of this formula, so none was compared.", "Sm is calculated as trivalent, with its 4f electrons held in the core, so their moment and levels are left out. Its PAW file is pslibrary's, regenerated with an added f projector that was set by agreement with VASP.", "Holding 4f in the core leaves false steps in formation energy from one lanthanide to the next. The energy above the hull mostly cancels these steps. A frozen 4f shell overstates the lanthanides' contraction. In our r²SCAN tests against measured cells, insulators' volumes were typically 2% too large with Pr or Nd and 1 to 2% too small with Dy to Tm, against 0.5% too large with Y, La or Lu. Sm's empty 4f level may really lie below the conduction band, and narrow the gap.", "The gap in r²SCAN+rVV10 is typically 20 to 30% too narrow, by our tests."], "values": {"formation_energy_eV_per_atom": -1.895, "energy_above_hull_meV_per_atom": 13, "band_gap_eV": 1.75, "gap_is_direct": false, "least_direct_gap_eV": 2.11, "density_g_per_cm3": 4.87, "volume_Å3_per_atom": 32.14, "magnetic_order_without_4f_moments": "none", "dimensions_of_bonding": 3, "is_polar": false, "nearest_neighbours_Å": {"Zr–Se": 2.72, "Sm–Se": 2.9, "Rb–Se": 3.39}, "neighbours": {"Rb": "6 Se (2 at 3.39, 2 at 3.41 and 2 at 3.46 Å)", "Sm": "6 Se (2 at 2.90 and 4 at 2.91 Å) [SmSe₆ octahedron, angles 82 to 94°]", "Zr": "6 Se at 2.72 Å [ZrSe₆ octahedron]", "Se1": "1 Zr at 2.72 Å, 2 Sm at 2.90 Å and 2 Rb at 3.39 Å", "Se2": "1 Zr at 2.72 Å, 2 Sm at 2.91 Å and 2 Rb at 3.41 and 3.46 Å"}, "lowest_mixture_of_other_formulas": [{"formula": "RbSmSe2", "space_group": "R-3m", "share_of_atoms": 0.727, "formation_energy_eV_per_atom": -2.035, "structure_is_from": "the Materials Project"}, {"formula": "ZrSe2", "space_group": "P-3m1", "share_of_atoms": 0.273, "formation_energy_eV_per_atom": -1.57, "structure_is_from": "the Materials Project"}], "energy_above_that_mixture_meV_per_atom": 13}, "structure": {"cell": {"a": 7.153, "b": 12.296, "c": 8.41, "beta": 107.07}, "sites": [["Rb", "4g", 0, 0.1719, 0], ["Sm", "4h", 0, 0.3333, 0.5], ["Zr", "2c", 0, 0, 0.5], ["Se", "4i", 0.2452, 0, 0.3061], ["Se", "8j", 0.225, 0.1561, 0.6953]], "relaxed_in": "r²SCAN+rVV10", "before_relaxation": {"source": "a calculated one from the Alexandria database", "space_group": "C2/m", "cell": {"a": 7.229, "b": 12.405, "c": 8.565, "beta": 106.84}, "sites": [["Rb", "4g", 0, 0.1709, 0], ["Sm", "4h", 0, 0.3331, 0.5], ["Zr", "2c", 0, 0, 0.5], ["Se", "4i", 0.2459, 0, 0.3088], ["Se", "8j", 0.2237, 0.1564, 0.6927]]}}, "notes_on_the_results": {"notes": ["Through its 6 Se, Sm shares edges with 3 Sm and 3 Zr. Through its 6 Se, Zr shares edges with 6 Sm. That count leaves out Rb.", "The formation energy is relative to bcc Rb, rhombohedral Sm, ω-Zr (lower in r²SCAN+rVV10 than its usual form) and trigonal Se.", "No moments survive from a start with parallel spins.", "The band gap is indirect, from Γ to the zone-boundary point k = (0, 1, 0). The least direct gap lies at the zone-boundary point k = (0, 1, 0). Here k is in the reciprocal axes of the conventional cell."], "on_the_method": {"known_error": "On compounds with a large volume per atom in our tests, it missed measured formation enthalpies by 0.06 eV per atom and volumes by 1.7% on average. Its competing phases and elements may have used any of our builds. Put on one zero, their energies agreed within 0.13 meV per atom in nine of ten, but about one magnetic run in fifty ended in another state."}}, "run_times": {"relaxation_and_ground_state": ["The learned potential PET-OMat, first guess at the structure, which DFT may not use (11 atoms): 13 s on 4 vCPUs (AMD EPYC).", "Our DFT code, r²SCAN+rVV10 single point (11 atoms, 24 k-points, spin-polarised): 11 s on 4 vCPUs (AMD EPYC).", "Our DFT code, r²SCAN+rVV10 single point (11 atoms, 108 k-points): 9 s on 16 vCPUs (Intel Xeon).", "Our DFT code, r²SCAN+rVV10 relaxation (11 atoms, 24 k-points, 5 steps): 15 s on 16 vCPUs (Intel Xeon).", "Our DFT code, r²SCAN+rVV10 single point with band energies (11 atoms, 24 k-points, bands at 77 k-points): 7 s on 16 vCPUs (AMD EPYC).", "Our DFT code, r²SCAN+rVV10 single point with band energies (11 atoms, 24 k-points, bands at 20 k-points): 8 s on 4 vCPUs (AMD EPYC).", "Together these used 10 vCPU-minutes."]}}